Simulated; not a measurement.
{"formula": "ZrMo2", "space_group": "Fd-3m", "property": "the elastic constants, and the bulk, shear and Young's moduli", "method": {"name": "small strains, starting from the crystal as relaxed in r²SCAN", "program": "our DFT code", "run_in": "r²SCAN", "as_run": ["Our DFT code strained the relaxed crystal, in r²SCAN."], "in_general": "The cell is strained slightly along each independent direction, its atoms are relaxed, and the elastic constants are read from the stresses, in the ground state's own method and magnetic order. The moduli are Hill's means for a dense polycrystal at 0 K. They say how a perfect crystal gives at first, and nothing of when it yields or breaks. Our DFT code, VASP or ABINIT gives the forces and stresses, and our own scripts fit the constants to them. Outside our DFT code they also relax the atoms, and they correct VASP's stress for its cutoff."}, "notes": ["Our DFT code strained the relaxed crystal, in r²SCAN."], "structure": {"origin_choice": 2, "cell": {"a": 7.597}, "sites": [["Zr", "8a", 0.125, 0.125, 0.125], ["Mo", "16d", 0.5, 0.5, 0.5]], "relaxed_in": "r²SCAN", "starting_structure": "a measured one from the Crystallography Open Database"}, "values": {"bulk_modulus_in_GPa": 196, "shear_modulus_in_GPa": 60, "Young's_modulus_in_GPa": 164}, "notes_on_the_results": {"notes": ["Elastic constants in GPa (atoms relaxed under strains of about 2%): C₁₁ = 266, C₁₂ = 161, C₄₄ = 66.6.", "A polycrystal, by Hill's mean: bulk modulus 196 GPa, shear modulus 60.5 GPa, Young's modulus 164 GPa, Poisson's ratio 0.36."]}, "run_times": {"this_calculation": ["Our DFT code, r²SCAN relaxation in a fixed cell for the elastic constants, 2 runs (6 atoms, 13×13×13 k-mesh, 3 steps): 19 to 22 s each on 16 vCPUs (AMD EPYC)."]}}